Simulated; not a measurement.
{"formula": "MgGeO3", "space_group": "Cmcm", "property": "band gap under pressure", "method": {"name": "r²SCAN, from cells of slightly less and more volume with the shape and atoms relaxed, at 0 K", "program": "dft", "known_error": "In our tests of r²SCAN on nine mostly stiff crystals without moments, the gap's dE/d ln V was on average 1.0 eV from the measured one and its dE/dP 7 meV per GPa, though a soft crystal's error per GPa can be many times that."}, "notes": ["The remaining notes are on the crystal's structure and ground state.", "The gap in r²SCAN is typically 20 to 30% too narrow, by our tests."], "caution": "The crystal's structure or ground state is in some doubt; see the notes after the results.", "values": {"gap_slope_with_pressure_meV_per_GPa": 51.1, "gap_slope_with_log_volume_eV": -9.64, "least_direct_gap_slope_with_log_volume_eV": -9.78, "hydrostatic_bulk_modulus_GPa": 189}, "measured": ["Measured on MgGeO3 (ilmenite, R-3): bulk modulus 195 GPa (powder, isothermal, diamond anvil cell XRD).", "Measured on MgGeO3 (R-3): bulk modulus 180 GPa (single crystal, high-pressure single-crystal X-ray diffraction).", "Measured on MgGeO3 (ilmenite, R-3): bulk modulus 195 GPa."], "structure": {"cell": {"a": 2.809, "b": 9.342, "c": 6.931}, "sites": [["Mg", "4c", 0, 0.26, 0.25], ["Ge", "4a", 0, 0, 0], ["O", "4c", 0, 0.9169, 0.25], ["O", "8f", 0, 0.3691, 0.5599]], "relaxed_in": "r²SCAN", "starting_structure": "a calculated one from the Materials Project"}, "ground_state": {"method": "r²SCAN", "program": "dft", "energy_above_hull_meV_per_atom": 140, "band_gap_eV": 3.68, "magnetic_order": "none"}, "notes_on_the_results": {"notes": ["With 2% less and more volume (steps of 0.02 in ln V), and the shape and atoms relaxed, the pressure changes by +3.96 and −3.59 GPa, which is a bulk modulus of 189 GPa. Each 1% of volume changes a by 0.29%, b by 0.39% and c by 0.32%.", "The r²SCAN gap changes by +195 meV when squeezed and by −190 meV when stretched, so dE/d ln V is −9.64 eV and dE/dP is 51.1 meV per GPa.", "The least direct gap changes by +198 meV when squeezed and by −193 meV when stretched, so its dE/d ln V is −9.78 eV and its dE/dP is 51.8 meV per GPa.", "The remaining notes are on the crystal's structure and ground state.", "The crystal lies 140 meV per atom above another structure of this formula, a measured one (COD 9000963) in space group C2/c."]}, "run_times": {"this_property": ["r²SCAN relaxation in a fixed cell, 6 runs (10 atoms, 432 k-points): from 4 s (1 step) to 9 s (3 steps) on 16 vCPUs (AMD EPYC), summing to 43 s.", "r²SCAN single point with band energies, 3 runs (10 atoms, 120 k-points): from 6 s (bands at 64 k-points) to 8 s (bands at 84 k-points) on 4 vCPUs (AMD EPYC), summing to 21 s.", "Together these used 13 vCPU-minutes."]}}